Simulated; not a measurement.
{"material": "amorphous As₄₀Te₄₂Se₁₈", "nominal_atomic_percent": {"As": 40.0, "Se": 18.0, "Te": 42.0}, "how_its_cells_were_made": "A learned potential (a NEP) cooled 6 melts of about 100 atoms (starting temperature 1200 K) at 0.7 K/ps, under 0.3 GPa, and another, PET-MAD, annealed them. VASP, in r²SCAN+rVV10 without spin, then relaxed each glass's atoms and volume at 0 K. The melts were cooled under a load, which was chosen to bring six trial glasses near their measured densities. So fast a quench leaves more disorder than a real glass has, and the composition may really crystallise or unmix.", "cell": "Number 4 of 6. One cell's values scatter about the glass's.", "atoms_in_the_cell": {"As": 40, "Se": 18, "Te": 42}, "structure": {"method": "A learned potential's quench, last relaxed in r²SCAN+rVV10 by our DFT code.", "cubic_cell_side_angstrom": 14.769, "positions_angstrom": {"As": [[12.76, 10.37, 12.07], [0.44, 0.38, 2.47], [7.89, 14.7, 14.39], [10.68, 9.08, 12.3], [14.67, 2.06, 4.21], [0.22, 4.7, 12.19], [1.0, 11.53, 12.84], [13.7, 1.54, 0.85], [4.8, 11.72, 10.9], [9.44, 13.75, 5.9], [5.63, 3.08, 5.45], [3.62, 5.97, 11.8], [5.34, 0.6, 11.44], [3.92, 11.05, 0.13], [11.96, 0.18, 8.73], [0.26, 14.73, 7.32], [2.23, 9.72, 6.27], [2.48, 9.66, 9.96], [11.94, 12.56, 11.18], [10.34, 9.17, 2.68], [3.73, 3.47, 11.99], [5.94, 6.15, 10.86], [5.76, 3.96, 1.54], [5.79, 14.18, 5.14], [7.01, 10.49, 2.53], [9.1, 2.57, 2.89], [8.97, 10.88, 12.72], [11.79, 0.28, 1.88], [2.68, 10.36, 3.19], [1.71, 5.0, 9.45], [2.14, 9.6, 13.98], [1.15, 13.56, 10.39], [14.48, 12.43, 0.02], [4.26, 6.64, 14.11], [4.26, 10.68, 5.11], [0.12, 6.09, 6.36], [10.77, 7.76, 6.03], [1.41, 11.01, 8.17], [9.79, 4.82, 8.23], [12.46, 10.98, 14.47]], "Se": [[0.46, 0.97, 9.57], [11.2, 1.79, 3.72], [0.78, 10.88, 4.68], [3.69, 4.59, 0.51], [9.66, 14.76, 8.08], [7.08, 4.6, 12.34], [3.65, 13.02, 5.12], [5.21, 1.13, 6.81], [5.07, 9.37, 1.52], [8.99, 8.25, 4.47], [6.17, 12.58, 1.69], [1.53, 2.78, 12.75], [12.87, 0.97, 6.68], [0.21, 5.51, 14.47], [3.41, 3.1, 9.61], [13.37, 13.7, 3.13], [8.6, 9.43, 1.0], [6.58, 13.35, 11.08]], "Te": [[7.21, 12.49, 6.53], [11.33, 5.57, 12.35], [14.34, 4.19, 8.08], [13.58, 7.63, 14.14], [2.42, 7.68, 3.28], [5.32, 10.09, 12.87], [9.61, 1.17, 11.49], [12.86, 8.74, 4.8], [11.9, 4.45, 0.97], [4.36, 8.44, 8.56], [9.47, 2.01, 14.11], [8.17, 2.33, 5.31], [1.03, 4.12, 3.08], [2.89, 13.18, 8.42], [11.55, 6.37, 9.64], [5.76, 4.77, 8.61], [2.66, 13.6, 12.61], [7.69, 14.58, 2.23], [9.63, 5.14, 2.31], [11.21, 5.1, 6.04], [7.26, 2.09, 10.35], [7.87, 6.46, 7.64], [2.64, 5.87, 7.15], [5.53, 1.03, 14.04], [10.21, 11.74, 3.25], [11.09, 11.63, 5.9], [6.51, 6.11, 2.92], [13.47, 5.61, 3.02], [12.77, 3.27, 11.96], [10.44, 12.65, 14.02], [6.91, 6.54, 14.01], [10.28, 9.05, 9.71], [4.62, 6.88, 4.76], [1.85, 1.45, 5.82], [12.86, 12.44, 8.68], [0.28, 9.25, 1.08], [9.52, 11.92, 10.33], [4.43, 2.36, 3.21], [6.46, 10.01, 9.65], [14.06, 8.35, 7.55], [0.55, 7.92, 10.17], [13.67, 14.64, 13.59]]}}, "density": {"method": "The volume that VASP's r²SCAN+rVV10 gave after the learned potential's quench.", "known_error": "It was about 4% under the measured density in 32 chalcogenide glasses and films.", "g_per_cm3": 5.04}, "thermal_conductivity": {"method": "Calculated by the harmonic theory of Allen and Feldman, in r²SCAN+rVV10 without spin, by our plane-wave PAW DFT code. That relaxed the cell's atoms again at its volume, to 0.003 eV/Å, and found its force constants by perturbation theory, at 300 eV and Γ. They were interpolated to 4×4×4 wavevectors, with the long-ranged forces of the Born charges. A mode's diffusivity sums its couplings to the others by the heat flux, and we gave that sum's delta function a Gaussian's standard deviation of 0.32 meV, which is four spacings of the lower half of the modes. The modes have Bose–Einstein statistics, and the structure is frozen at every temperature. Anharmonicity, the long free paths of sound waves, any electrons' heat and a film's interfaces are left out.", "known_error": "It usually reads low, and it failed its check on changes. For about 35 chalcogenide glasses and films at room temperature, it gave a median of about 0.75 of the measured value, and 0.6 to 1.15 for eight in ten. Most bulk selenides read about 0.7, as did Ge₂Sb₂Te₅, the best-measured film, while one laboratory's films and two Te-rich glasses mostly read high. It followed the changes among bulk Ge–Ga–Se glasses, but among like tellurides it did worse than assuming none. Other temperatures are unchecked, and many such glasses soften or crystallise below 600 K.", "at_300_k_w_per_m_k": 0.119, "along_x_y_and_z_at_300_k_w_per_m_k": [0.128, 0.109, 0.12], "by_temperature_w_per_m_k": {"100 K": 0.111, "150 K": 0.116, "200 K": 0.117, "250 K": 0.118, "300 K": 0.119, "400 K": 0.119, "500 K": 0.12, "600 K": 0.12}}, "dielectric_response": {"method": "Perturbation theory in r²SCAN+rVV10 by our DFT code, on one shifted k-point, with the ions' part from the harmonic modes at Γ. One soft mode can dominate that part in a cell.", "known_error": "These weren't checked against measurements, and defect levels in a quenched cell's gap can inflate them. In 99 chalcogenide cells the electronic constant was a median 6% above that of a method in VASP, and the static one 9%. In this cell, the program warned that the k-points may be too few for this response.", "electronic_dielectric_constant": 12.5, "static_dielectric_constant": 18.3, "mean_born_charges_e": {"As": 1.11, "Se": -1.39, "Te": -0.46}}, "run_times": ["r²SCAN+rVV10 relaxation, perturbation theory with a field and Allen–Feldman sums in our DFT code (100 atoms): 3,150 s on 16 vCPUs (AMD EPYC)."]}